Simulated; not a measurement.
{"formula": "Tl2CeP2S7", "space_group": "P2_1/c", "property": "the gap in a hybrid made for molecules, with unscreened exchange at long range", "method": {"name": "a long-range corrected hybrid, starting from the crystal as relaxed in r²SCAN+rVV10", "program": "dft", "settings": {"hybrid": "CAM-B3LYP"}, "run_in": "CAM-B3LYP", "as_run": ["The DFT code calculated the crystal as relaxed in r²SCAN+rVV10, with no atom moved and in its magnetic order, in CAM-B3LYP, which has 19% exact exchange at short range and 65% at long range, with parameters fitted to molecules."], "in_general": "CAM-B3LYP (Yanai et al., 2004) and LC-ωPBE (Vydrov and Scuseria, 2006) lack a crystal's screening. Spin–orbit coupling and zero-point motion are left out. Allowing for those, in our tests CAM-B3LYP's gaps were 1 to 3 eV too wide in semiconductors and main-group oxides, and LC-ωPBE's 4 to 5, reaching 5 and 7 with partly filled d shells. CAM-B3LYP was within about 1 eV in alkali halides and alkaline-earth fluorides. The DFT code gives the levels and the moments. Our own scripts find the band edges, taking levels between the k-mesh's points from a like hybrid of shorter range.", "caveats": ["Spin–orbit coupling, which is left out, may narrow this gap. In our tests on 202 insulators with thallium, pooled over methods from PBE and r²SCAN to hybrids and G₀W₀, it took 0.15 eV off the gap in the median, and up to 1.0."]}, "notes": ["The DFT code calculated the crystal as relaxed in r²SCAN+rVV10, with no atom moved and in its magnetic order, in CAM-B3LYP, which has 19% exact exchange at short range and 65% at long range, with parameters fitted to molecules."], "values": {"band_gap_by_CAM-B3LYP_in_eV": 5.97}, "structure": {"cell": {"a": 9.219, "b": 6.714, "c": 20.46, "beta": 107.95}, "sites": [["Tl", "4e", 0.1782, 0.0152, 0.3145], ["Tl", "4e", 0.2465, 0.5153, 0.4907], ["Ce", "4e", 0.3373, 0.0277, 0.6514], ["P", "4e", 0.034, 0.0074, 0.453], ["P", "4e", 0.4312, 0.5121, 0.334], ["S", "4e", 0.0494, 0.2445, 0.6005], ["S", "4e", 0.0734, 0.7484, 0.0997], ["S", "4e", 0.2178, 0.0003, 0.7661], ["S", "4e", 0.2622, 0.0229, 0.4885], ["S", "4e", 0.4111, 0.0577, 0.2175], ["S", "4e", 0.4486, 0.7458, 0.3994], ["S", "4e", 0.4758, 0.2376, 0.8935]], "relaxed_in": "r²SCAN+rVV10", "starting_structure": "a measured one from the Crystallography Open Database"}, "notes_on_the_results": {"notes": ["Band gap (CAM-B3LYP): 5.97 eV, direct, at Γ. Both edges belong to the majority spin. Spin–orbit coupling, which is left out, may narrow this gap. In our tests on 202 insulators with thallium, pooled over methods from PBE and r²SCAN to hybrids and G₀W₀, it took 0.15 eV off the gap in the median, and up to 1.0. r²SCAN+rVV10's own gap is 0.92 eV, from a point near k = (0.17, 0.33, 0) to the zone-boundary point k = (0.5, 0, 0), and its least direct gap within one spin is 0.94 eV. Here k is in the reciprocal axes of the conventional cell.", "Moments in CAM-B3LYP: Ce 0.98 (0.99 before) μB, with a net moment of 1.00 μB per formula unit."]}, "run_times": {"this_calculation": ["CAM-B3LYP single point, with its SCF unconverged (48 atoms, 4 k-points, spin-polarised): 4.3 h on 32 vCPUs (Intel Xeon).", "CAM-B3LYP single point (48 atoms, 4 k-points, spin-polarised): 3.1 h on 32 vCPUs (AMD EPYC).", "The DFT code, double-range-separated hybrid single point with band energies (48 atoms, 4 k-points, bands at 7 k-points, spin-polarised): 55 min on 32 vCPUs (AMD EPYC).", "Together these used 268 vCPU-hours."]}}